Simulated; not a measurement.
{"formula": "MnSc7Cl12", "space_group": "R-3", "property": "relaxed structure and formation energy", "method": {"name": "r²SCAN", "program": "dft", "known_error": "On oxides and halides in our tests, it missed measured formation enthalpies by 0.07 eV per atom and volumes by 1% on average. Its competing phases and elements may have used any of our builds. Put on one zero, their energies agreed within 0.13 meV per atom in nine of ten, but about one magnetic run in fifty ended in another state."}, "notes": ["A learned potential took the relaxation's first steps, and DFT finished it. No distortion of lower symmetry was looked for, except any that an order of spins or orbitals brings, so the crystal may be unstable against one.", "The hull is built from a list of measured and predicted phases of these elements, in the same method. Most of those were relaxed by a learned potential and then loosely by DFT, which in a few left the potential's cell as it was.", "In our tests the cohesive energies of 22 transition metals missed by 0.4 eV per atom on average, and a compound carries its elements' errors in proportion.", "The states at the Fermi level are averaged over about 0.1 eV.", "A label such as Sc1 counts that element's sites, in the structure's order.", "Our list of phases has no other structure of this formula, so none was compared.", "Without a U, r²SCAN can turn an insulating oxide or halide with moments into a metal.", "r²SCAN can give a metal moments that are too large, or that the real one lacks, and can choose the wrong order."], "structure": {"cell": {"a": 13.29, "c": 9.207}, "sites": [["Mn", "3a", 0, 0, 0], ["Sc", "3b", 0, 0, 0.5], ["Sc", "18f", 0.0439, 0.1664, 0.8552], ["Cl", "18f", 0.0226, 0.5855, 0.6577], ["Cl", "18f", 0.0471, 0.1702, 0.3365]], "relaxed_in": "r²SCAN", "before_relaxation": {"source": "a guess, made by putting other elements into another crystal's structure, and relaxing or resizing it with learned potentials", "space_group": "R-3", "cell": {"a": 13.414, "c": 9.311}, "sites": [["Mn", "3a", 0, 0, 0], ["Sc", "3b", 0, 0, 0.5], ["Sc", "18f", 0.044, 0.1673, 0.8553], ["Cl", "18f", 0.0219, 0.585, 0.656], ["Cl", "18f", 0.0463, 0.1668, 0.3396]]}}, "values": {"formation_energy_eV_per_atom": -1.987, "energy_above_hull_meV_per_atom": 30, "cohesive_energy_eV_per_atom": 4.34, "band_gap_eV": 0.0, "states_at_fermi_level_per_eV_per_atom": 0.34, "unenhanced_sommerfeld_coefficient_mJ_per_K2_per_mol_of_atoms": 0.81, "density_g_per_cm3": 2.81, "volume_Å3_per_atom": 23.47, "magnetic_order": "ferrimagnetic", "kind_of_order_is_decided_in_this_method": true, "net_moment_μB_per_formula_unit": 2.0, "dimensions_of_bonding": 3, "is_polar": false, "nearest_neighbours_Å": {"Mn–Sc": 2.39, "Sc–Cl": 2.52}, "neighbours": {"Mn": "6 Sc at 2.39 Å [octahedron]", "Sc1": "6 Cl at 2.52 Å [ScCl₆ octahedron]", "Sc2": "1 Mn at 2.39 Å, 5 Cl at 2.57 to 2.78 Å and 2 Sc at 3.32 Å", "Cl1": "3 Sc (1 at 2.57, 1 at 2.62 and 1 at 2.78 Å)", "Cl2": "3 Sc (1 at 2.52, 1 at 2.65 and 1 at 2.69 Å)"}, "lowest_mixture_of_other_formulas": [{"formula": "Sc2Cl3", "space_group": "Pbam", "share_of_atoms": 0.75, "formation_energy_eV_per_atom": -2.037, "structure_is_from": "our own calculations"}, {"formula": "ScCl3", "space_group": "R-3", "share_of_atoms": 0.2, "formation_energy_eV_per_atom": -2.446, "structure_is_from": "the Materials Project"}, {"formula": "Mn", "share_of_atoms": 0.05}], "energy_above_that_mixture_meV_per_atom": 30}, "notes_on_the_results": {"notes": ["Through its 6 Cl, Sc1 shares edges with 6 Sc. Through its 5 Cl, Sc2 shares edges with 2 Sc, and corners with 6 Sc (Sc–Cl–Sc 80 to 176°). That count leaves out Mn.", "The formation energy is relative to antiferromagnetic δ-Mn (lower in r²SCAN than its usual form), hcp Sc (ferromagnetic in r²SCAN, unlike the real metal; the moments lower that metal by about 40 meV per Sc atom) and Cl₂ molecules.", "The relaxed crystal is itself among the listed phases, one built by analogy with a form of CoSc₇Cl₁₂."]}, "run_times": {"relaxation_and_ground_state": ["The learned potential PET-OMat, first guess at the structure, which DFT may not use (20 atoms): 10 s on 4 vCPUs (AMD EPYC).", "r²SCAN single point, 2 runs (20 atoms): 16 s (54 k-points, light settings) and 21 s (3×3×3 k-mesh, spin-polarised) on 4 vCPUs (Intel Xeon).", "r²SCAN single point, 39 runs (spin-polarised): from 6 s to 2.9 min (both of those: 20 atoms, 54 k-points, light settings) on 16 vCPUs, summing to 33 min.", "r²SCAN relaxation, 5 runs (spin-polarised): from 12 s (20 atoms, 100 k-points, 3 steps) to 68 s (40 atoms, 50 k-points, 2 steps) on 16 vCPUs, summing to 3.0 min.", "r²SCAN relaxation (40 atoms, 3×3×3 k-mesh, spin-polarised, 7 steps): 3.6 min on 16 vCPUs (Intel Xeon).", "r²SCAN single point with band energies, 3 runs (20 atoms, 6×6×6 k-mesh, spin-polarised): from 18 s (bands at 15 k-points) to 25 s (bands at 97 k-points) on 16 vCPUs (AMD EPYC), summing to 66 s.", "Together these used 11 vCPU-hours."]}}